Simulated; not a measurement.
{"formula": "Ga8Al", "space_group": "I4/mmm", "property": "plasma frequency and Fermi velocity", "method": {"name": "r²SCAN", "program": "The DFT code and BoltzTraP2 26.3.1", "known_error": "In our tests on 28 metals, its plasma frequencies missed the measured ones by 13% in the median and were mostly too high, most of all in the magnets Fe and FeSn, at 1.7 and 2.6 times the measured."}, "notes": ["BoltzTraP2 interpolated the bands from 13860 irreducible k-points. The sums over the Fermi surface are at 300 K, without spin–orbit coupling. The plasma frequency is Drude's, unscreened. All electrons are taken to have one mean free path λ, which isn't calculated. Correlations that make electrons heavier are left out."], "caution": "The crystal's structure or ground state is in some doubt; see the notes after the results.", "structure": {"cell": {"a": 10.798, "c": 2.756}, "sites": [["Ga", "8h", 0.3352, 0.3352, 0], ["Ga", "8i", 0.3334, 0, 0], ["Al", "2a", 0, 0, 0]], "relaxed_in": "r²SCAN", "starting_structure": "a calculated one from the Alexandria database"}, "values": {"plasma_frequency_eV": 11.52, "rms_fermi_velocity_1e5_m_per_s": 15.4, "resistivity_times_mean_free_path_1e-16_ohm_m2": 5.96, "lowest_plasma_frequency_eV": 11.08, "highest_plasma_frequency_eV": 12.35, "resistivity_times_mean_free_path_along_best_axis_1e-16_ohm_m2": 5.25, "resistivity_times_mean_free_path_along_worst_axis_1e-16_ohm_m2": 6.4}, "ground_state": {"method": "r²SCAN", "program": "dft", "energy_above_hull_meV_per_atom": 151, "magnetic_order": "none"}, "notes_on_the_results": {"notes": ["The plasma frequency is 11.08 eV in the ab plane and 12.35 along c, with a root mean square of 11.52. On their own k-mesh, these sums have 0.38 states per eV and atom at the Fermi level.", "The resistivity times λ is 6.40 × 10⁻¹⁶ Ω m² in the ab plane and 5.25 along c, with a harmonic mean of 5.96.", "The remaining notes are on the crystal's structure and ground state.", "The crystal's relaxation moved far from the starting structure.", "Another structure of this formula, one from Alexandria in space group P-1, lies 39 meV per atom below the crystal."]}, "run_times": {"this_property": ["r²SCAN single point with band energies (9 atoms, 375 k-points, bands at 78 k-points): 13 s on 4 vCPUs (Intel Xeon).", "r²SCAN single point with band energies, 21 runs (9 atoms, 375 k-points): from 6 s (bands at 159 k-points) to 48 s (bands at 2,142 k-points) on 16 vCPUs, summing to 8.4 min.", "BoltzTraP2, band interpolation and Boltzmann transport, 5 runs (9 atoms, 10 bands): from 18 s (78 irreducible k-points) to 59 s (2,280 irreducible k-points) on 4 vCPUs (AMD EPYC), summing to 2.3 min.", "BoltzTraP2, band interpolation and Boltzmann transport, 2 runs (9 atoms, 10 bands): 3.4 min (6,426 irreducible k-points) and 16 min (13,860 irreducible k-points) on 32 vCPUs.", "Together these used 13 vCPU-hours."]}}